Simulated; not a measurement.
{"formula": "BaBe2Ge2O7", "space_group": "Pmn2_1", "property": "band gap", "method": {"name": "HSE06, without phonons or spin–orbit coupling, but for the values that name the coupling", "program": "dft"}, "notes": ["Coordinates of k are in the reciprocal axes of the conventional cell."], "structure": {"cell": {"a": 11.877, "b": 5.061, "c": 4.728}, "sites": [["Ba", "2a", 0, 0.1841, 0], ["Be", "4b", 0.2495, 0.1652, 0.486], ["Ge", "4b", 0.1324, 0.6669, 0.4733], ["O", "2a", 0, 0.7961, 0.5852], ["O", "4b", 0.1361, 0.3325, 0.5512], ["O", "4b", 0.1359, 0.7153, 0.1094], ["O", "4b", 0.2334, 0.8707, 0.6377]], "relaxed_in": "r²SCAN", "starting_structure": "a guess, made by putting other elements into another crystal's structure, and relaxing or resizing it with learned potentials"}, "values": {"band_gap_eV": 6.08, "gap_type": "indirect", "valence_top_at": "zone-boundary point k = (0, 0, 0.5)", "conduction_bottom_at": "Γ", "least_direct_gap_eV": 6.29, "least_direct_gap_at": "Γ", "band_gap_with_spin_orbit_eV": 6.08}, "ground_state": {"method": "r²SCAN", "program": "dft", "energy_above_hull_meV_per_atom": 0, "band_gap_eV": 4.94, "magnetic_order": "none"}, "notes_on_the_results": {"notes": ["Spin–orbit coupling doesn't change the gap in r²SCAN on this structure, and so is taken not to change HSE06's."], "on_the_method": {"known_error": "In our tests on 19 crystals other than halides to which it gave over 6 eV, HSE06 missed the measured gap, mostly an edge of absorption, by 0.65 eV on average, and was usually too narrow."}}, "run_times": {"this_property": ["HSE06 single point with band energies (24 atoms, 18 k-points, bands at 7 k-points): 19 s on 16 vCPUs (AMD EPYC).", "r²SCAN+SOC single point with band energies (24 atoms, 32 k-points, with a search for the band edges over many further k-points): 93 s on 16 vCPUs (Intel Xeon).", "Together these used 30 vCPU-minutes.", "Of these, the runs added for a study of the band edges with spin–orbit coupling (methods run: r²SCAN+SOC) used 25 vCPU-minutes.", "A calculation may also rest on runs that weren't added for it."]}}